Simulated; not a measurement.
{"material": "Nb(110) on Mo-ended Mo₂B(001) (CuAl₂ structure)", "family": "metal films on ceramics with which they would react", "design": {"metal": "Nb(110)", "substrate": "Mo2B(001):Mo"}, "interface": "Nb(110) on Mo-ended Mo₂B(001) (CuAl₂ structure)", "metal_structure": "bcc", "model": "A clean film on a clean face, at 0 K. It is strained to a common cell with at least six of its atoms to a layer, and never to a smaller one or a multiple of that, even where the two lattices match, so it usually meets the face at many different sites. The work of adhesion is the work to part them, or twice the metal's surface energy if that is less. The contact angle follows from it by the Young–Dupré equation.", "method": "r²SCAN+rVV10 with PAW at 450 eV, in the DFT code. The learned potential PET-MAD searched for the face's reconstruction and the film's placing, and DFT relaxed the lowest that it found, with the ceramic's lower half held and the film's outer layers rigid. There is no dipole correction. Each material's crystal and surface energy, and an insulator's band edges, were calculated once beforehand, and aren't among this design's timed runs.", "check_against_measurements": {"summary": "This method failed its check. On 45 pairs that would react, changes in the work of adhesion were 1.3 J/m² from those of liquid drops, mostly read at second hand, where 0.45 was allowed and predicting none gives 0.94. Under half of the large changes had the right sign. The drops' works were divided by 0.78, for temperature. A real drop lies on the products of its reaction, while this film lies on the unreacted crystal. The angle was not scored, and the height and any barrier are unchecked.", "properties": {}}, "warnings": ["This face's ending names its highest atoms, or an ionic crystal's highest cation, which needn't make up its whole outer plane."], "work_of_adhesion_J_per_m2": 4.96, "work_to_part_J_per_m2": 5.23, "work_to_part_before_sides_relax_J_per_m2": 5.56, "work_to_part_by_PET_MAD_J_per_m2": 4.61, "given_back_as_sides_relax_J_per_m2": {"film": 0.15, "ceramic": 0.18}, "contact_angle_degrees": 0, "metal_surface_energy_J_per_m2": 2.48, "ceramic_surface_energy_mean_of_both_faces_J_per_m2": 3.36, "first_layer_above_highest_ceramic_atom_angstrom": 2.28, "first_layer_to_nearest_ceramic_atom": {"Nb–Mo": {"least_angstrom": 2.6, "mean_angstrom": 2.74, "film_atoms": 12, "film_atoms_near_the_least": 10, "near_means_within_angstrom": 0.35}, "Nb–B": {"least_angstrom": 3.31, "mean_angstrom": 3.87, "film_atoms": 12, "film_atoms_near_the_least": 6, "near_means_within_angstrom": 0.35}}, "in_the_top_angstrom_of_a_cell_of_the_bare_face": "4 Mo and 1 B", "area_angstrom2": 91.7, "film_principal_strains": [0.0276, -0.0312], "angle_as_laid_between_film_shortest_in_plane_bond_and_face_shortest_repeat_degrees": 0.0, "k_mesh": [5, 2, 1], "crystals": ["Mo₂B is indexed in I4/mcm, with a = 5.530 Å, c = 4.740 Å, as DFT relaxed it. It started from the Crystallography Open Database's entry 1511240, which PET-MAD relaxed first."], "structure_relaxed_by_PET_MAD": {"cell_angstrom": [[5.53, 0.0, 0.0], [0.0, 16.59, 0.0], [0.0, 0.0, 28.23]], "elements": ["Mo", "Mo", "Mo", "Mo", "Mo", "Mo", "Mo", "Mo", "Mo", "Mo", "Mo", "Mo", "B", "B", "B", "B", "B", "B", "Mo", "Mo", "Mo", "Mo", "Mo", "Mo", "Mo", "Mo", "Mo", "Mo", "Mo", "Mo", "B", "B", "B", "B", "B", "B", "Mo", "Mo", "Mo", "Mo", "Mo", "Mo", "Mo", "Mo", "Mo", "Mo", "Mo", "Mo", "B", "B", "B", "B", "B", "B", "Mo", "Mo", "Mo", "Mo", "Mo", "Mo", "Mo", "Mo", "Mo", "Mo", "Mo", "Mo", "B", "B", "B", "B", "B", "B", "Nb", "Nb", "Nb", "Nb", "Nb", "Nb", "Nb", "Nb", "Nb", "Nb", "Nb", "Nb", "Nb", "Nb", "Nb", "Nb", "Nb", "Nb", "Nb", "Nb", "Nb", "Nb", "Nb", "Nb", "Nb", "Nb", "Nb", "Nb", "Nb", "Nb", "Nb", "Nb", "Nb", "Nb", "Nb", "Nb", "Nb", "Nb", "Nb", "Nb", "Nb", "Nb", "Nb", "Nb", "Nb", "Nb", "Nb", "Nb"], "positions_angstrom": [[3.697, 15.607, 13.346], [3.743, 4.505, 13.334], [3.795, 10.044, 13.28], [0.861, 14.752, 13.244], [0.977, 3.779, 13.314], [1.119, 9.311, 13.321], [1.732, 12.076, 13.28], [1.798, 1.037, 13.337], [1.804, 6.504, 13.341], [4.403, 12.813, 13.318], [4.551, 1.76, 13.316], [4.674, 7.353, 13.248], [2.717, 13.852, 12.097], [2.764, 2.768, 12.11], [2.813, 8.264, 12.125], [5.517, 0.004, 12.211], [5.538, 5.523, 12.152], [5.528, 11.061, 12.148], [0.889, 12.898, 10.958], [0.914, 1.836, 10.948], [0.958, 7.361, 10.957], [3.68, 11.983, 10.948], [3.702, 0.926, 10.965], [3.714, 6.439, 10.952], [4.576, 14.771, 10.959], [4.612, 3.687, 10.945], [4.634, 9.221, 10.958], [1.801, 15.691, 10.96], [1.833, 4.6, 10.961], [1.846, 10.133, 10.951], [2.747, 13.831, 9.779], [2.765, 2.762, 9.762], [2.782, 8.293, 9.754], [-0.009, 0.001, 9.698], [0.008, 5.53, 9.725], [-0.0, 11.058, 9.722], [3.703, 15.653, 8.545], [3.703, 4.593, 8.545], [3.703, 10.123, 8.545], [0.938, 14.763, 8.545], [0.938, 3.702, 8.545], [0.938, 9.233, 8.545], [1.828, 11.998, 8.545], [1.828, 0.938, 8.545], [1.828, 6.468, 8.545], [4.593, 12.888, 8.545], [4.593, 1.828, 8.545], [4.593, 7.358, 8.545], [0.0, 16.59, 7.391], [0.0, 5.53, 7.391], [0.0, 11.06, 7.391], [2.765, 13.825, 7.383], [2.765, 2.765, 7.383], [2.765, 8.295, 7.383], [0.929, 12.898, 6.202], [0.929, 1.838, 6.202], [0.929, 7.368, 6.202], [3.692, 11.989, 6.202], [3.692, 0.929, 6.202], [3.692, 6.459, 6.202], [4.601, 14.752, 6.202], [4.601, 3.692, 6.202], [4.601, 9.222, 6.202], [1.838, 15.661, 6.202], [1.838, 4.601, 6.202], [1.838, 10.131, 6.202], [2.765, 13.825, 5.5], [2.765, 2.765, 5.5], [2.765, 8.295, 5.5], [0.0, 16.59, 5.506], [0.0, 5.53, 5.506], [0.0, 11.06, 5.506], [6.132, 24.846, 15.643], [7.35, 22.003, 15.712], [3.343, 24.88, 15.589], [4.578, 22.173, 15.588], [5.537, 19.354, 15.619], [6.508, 16.532, 15.585], [7.732, 13.828, 15.591], [8.303, 19.353, 15.594], [3.733, 16.706, 15.716], [4.939, 13.861, 15.637], [5.532, 27.649, 15.582], [8.297, 27.649, 15.601], [7.317, 26.252, 18.026], [8.242, 23.517, 18.027], [4.553, 26.29, 18.0], [5.459, 23.49, 17.999], [6.451, 20.72, 18.033], [7.396, 17.96, 18.015], [8.364, 15.192, 18.027], [3.677, 20.746, 18.015], [4.622, 17.986, 18.032], [5.618, 15.218, 17.998], [6.521, 12.418, 18.0], [3.757, 12.456, 18.026], [6.458, 24.886, 20.4], [7.38, 22.121, 20.4], [3.693, 24.886, 20.4], [4.615, 22.121, 20.4], [5.536, 19.356, 20.4], [6.458, 16.59, 20.4], [7.38, 13.825, 20.4], [8.301, 19.356, 20.4], [3.693, 16.59, 20.4], [4.615, 13.825, 20.4], [5.536, 27.651, 20.4], [8.301, 27.651, 20.4], [7.38, 26.268, 22.73], [8.301, 23.503, 22.73], [4.615, 26.268, 22.73], [5.536, 23.503, 22.73], [6.458, 20.738, 22.73], [7.38, 17.973, 22.73], [8.301, 15.208, 22.73], [3.693, 20.738, 22.73], [4.615, 17.973, 22.73], [5.536, 15.208, 22.73], [6.458, 12.443, 22.73], [3.693, 12.443, 22.73]]}, "structure_relaxed_by_DFT": {"cell_angstrom": [[5.53, 0.0, 0.0], [0.0, 16.59, 0.0], [0.0, 0.0, 28.23]], "elements": ["Mo", "Mo", "Mo", "Mo", "Mo", "Mo", "Mo", "Mo", "Mo", "Mo", "Mo", "Mo", "B", "B", "B", "B", "B", "B", "Mo", "Mo", "Mo", "Mo", "Mo", "Mo", "Mo", "Mo", "Mo", "Mo", "Mo", "Mo", "B", "B", "B", "B", "B", "B", "Mo", "Mo", "Mo", "Mo", "Mo", "Mo", "Mo", "Mo", "Mo", "Mo", "Mo", "Mo", "B", "B", "B", "B", "B", "B", "Mo", "Mo", "Mo", "Mo", "Mo", "Mo", "Mo", "Mo", "Mo", "Mo", "Mo", "Mo", "B", "B", "B", "B", "B", "B", "Nb", "Nb", "Nb", "Nb", "Nb", "Nb", "Nb", "Nb", "Nb", "Nb", "Nb", "Nb", "Nb", "Nb", "Nb", "Nb", "Nb", "Nb", "Nb", "Nb", "Nb", "Nb", "Nb", "Nb", "Nb", "Nb", "Nb", "Nb", "Nb", "Nb", "Nb", "Nb", "Nb", "Nb", "Nb", "Nb", "Nb", "Nb", "Nb", "Nb", "Nb", "Nb", "Nb", "Nb", "Nb", "Nb", "Nb", "Nb"], "positions_angstrom": [[3.782, 15.612, 13.282], [3.773, 4.549, 13.301], [3.805, 10.048, 13.252], [0.872, 14.76, 13.212], [0.956, 3.818, 13.288], [1.15, 9.308, 13.28], [1.724, 12.078, 13.251], [1.767, 0.987, 13.302], [1.733, 6.5, 13.281], [4.376, 12.814, 13.276], [4.577, 1.716, 13.289], [4.665, 7.352, 13.217], [2.708, 13.849, 12.041], [2.767, 2.768, 12.23], [2.824, 8.268, 12.066], [5.539, 0.005, 12.035], [5.52, 5.523, 12.014], [5.53, 11.06, 12.105], [0.896, 12.884, 10.917], [0.963, 1.86, 10.934], [0.964, 7.359, 10.923], [3.697, 11.987, 10.915], [3.692, 0.962, 10.936], [3.702, 6.452, 10.918], [4.568, 14.764, 10.922], [4.568, 3.668, 10.931], [4.629, 9.234, 10.92], [1.826, 15.674, 10.919], [1.842, 4.571, 10.932], [1.833, 10.127, 10.917], [2.745, 13.821, 9.784], [2.765, 2.765, 9.707], [2.785, 8.3, 9.763], [-0.003, 0.016, 9.798], [0.003, 5.516, 9.802], [-0.0, 11.059, 9.732], [3.703, 15.653, 8.545], [3.703, 4.593, 8.545], [3.703, 10.123, 8.545], [0.938, 14.763, 8.545], [0.938, 3.702, 8.545], [0.938, 9.233, 8.545], [1.828, 11.998, 8.545], [1.828, 0.938, 8.545], [1.828, 6.468, 8.545], [4.593, 12.888, 8.545], [4.593, 1.828, 8.545], [4.593, 7.358, 8.545], [0.0, 16.59, 7.391], [0.0, 5.53, 7.391], [0.0, 11.06, 7.391], [2.765, 13.825, 7.383], [2.765, 2.765, 7.383], [2.765, 8.295, 7.383], [0.929, 12.898, 6.202], [0.929, 1.838, 6.202], [0.929, 7.368, 6.202], [3.692, 11.989, 6.202], [3.692, 0.929, 6.202], [3.692, 6.459, 6.202], [4.601, 14.752, 6.202], [4.601, 3.692, 6.202], [4.601, 9.222, 6.202], [1.838, 15.661, 6.202], [1.838, 4.601, 6.202], [1.838, 10.131, 6.202], [2.765, 13.825, 5.5], [2.765, 2.765, 5.5], [2.765, 8.295, 5.5], [0.0, 16.59, 5.506], [0.0, 5.53, 5.506], [0.0, 11.06, 5.506], [6.16, 24.854, 15.609], [7.442, 22.036, 15.661], [3.375, 24.869, 15.567], [4.689, 22.15, 15.555], [5.535, 19.356, 15.58], [6.389, 16.557, 15.551], [7.698, 13.841, 15.568], [8.299, 19.354, 15.544], [3.634, 16.672, 15.662], [4.912, 13.854, 15.606], [5.534, 27.65, 15.561], [8.299, 27.65, 15.575], [7.326, 26.247, 17.963], [8.259, 23.515, 17.957], [4.565, 26.287, 17.928], [5.483, 23.488, 17.915], [6.436, 20.709, 17.946], [7.402, 17.966, 17.932], [8.345, 15.195, 17.957], [3.668, 20.741, 17.934], [4.632, 17.998, 17.944], [5.592, 15.22, 17.914], [6.508, 12.422, 17.928], [3.748, 12.461, 17.963], [6.458, 24.884, 20.284], [7.38, 22.119, 20.284], [3.693, 24.884, 20.284], [4.615, 22.119, 20.284], [5.536, 19.354, 20.284], [6.458, 16.589, 20.284], [7.38, 13.824, 20.284], [8.301, 19.354, 20.284], [3.693, 16.589, 20.284], [4.615, 13.824, 20.284], [5.536, 27.65, 20.284], [8.301, 27.65, 20.284], [7.38, 26.267, 22.615], [8.301, 23.502, 22.615], [4.615, 26.267, 22.615], [5.536, 23.502, 22.615], [6.458, 20.737, 22.615], [7.38, 17.972, 22.615], [8.301, 15.207, 22.615], [3.693, 20.737, 22.615], [4.615, 17.972, 22.615], [5.536, 15.207, 22.615], [6.458, 12.442, 22.615], [3.693, 12.442, 22.615]]}, "work_of_adhesion_is_capped": "The calculated work to part is larger than the metal's own work of cohesion, so the work of adhesion is the latter. The work to part is the interface's, and a margin of under about 0.1 J/m² doesn't settle which would break first.", "notes_on_the_results": {"warnings": ["By PET-MAD's energies of known phases, these two would react, by 0.17 eV an atom. This is their contact before any new phase has grown."]}, "run_times": ["search of a film's placings with PET-MAD (120 atoms): 67 s on 16 vCPUs (AMD EPYC).", "r²SCAN+rVV10 relaxation of a slab, 5 runs (48 to 120 atoms): 59 to 1,004 s each on 16 vCPUs (AMD EPYC, Intel Xeon)."]}